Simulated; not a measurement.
{"material": "Al0.75Sc0.25N with Ga on 8.33% of the cation sites, as a (0001) film at +1% biaxial strain", "series": ["Al0.75Sc0.25N with 4 X on cation sites, in a cell of 48 formula units, as a film at +1% strain: the element X changes", "Al0.75Sc0.25N with 4 Ga on cation sites, in a cell of 48 formula units, as a film: the strain changes", "Al0.75Sc0.25N with n Ga on cation sites, in a cell of 48 formula units, as a film at +1% strain: the number n changes"], "method": "Plane-wave PAW DFT in our DFT code, with static nuclei, in a neutral periodic cell of 48 formula units, Al32Sc12Ga4N48. Structures were searched with the learned potential PET-MAD, which also proposed the steps, and relaxed on r²SCAN+rVV10's forces at the k-point (¼, ¼, ¼). Values in r²SCAN, PBEsol and LDA are each relaxed again in that functional, on its own lattice, and HSE06's are single points on the r²SCAN+rVV10 structures. Energies, gaps and charges are taken on four k-points that include Γ, after a search for lower electronic states, which also tries spin in the main method, and in the others if the gap is narrow. A gap is between the last filled and the first empty level there, a defect's included. The smooth cutoff is centred at 570 eV, or 510 eV in HSE06. The film is a bulk cell with no surfaces, whose plane is held at this strain from the same composition's stress-free wurtzite phase (positive is tensile). Its height is free. The cations are in one fixed quasi-random arrangement. Coordinations are Hoppe's effective ones, with their weighted bond lengths. The dopants' and vacancies' sites aren't searched again in the reversed state, so it can differ in energy. Uniform reversal is a climbing elastic band on which the columns of atoms along c are held in step. The atoms are otherwise free. A barrier is its top over the starting state. That top wasn't tested for a second unstable direction, so a lower way may lie beside it. The polarisation is half the charge that a reversal moves along c, by Berry phases. Those phases, and the images' and the reversed state's energies, are at (¼, ¼, ¼). The steepest slope is the field along c at which the band's own path would run downhill throughout. Nothing is relaxed in a field, so it only estimates the intrinsic coercive field. Real films switch by nuclei and moving walls, at lower fields. The free path holds no atoms, and its barrier depends on the cell's size. It was searched with PET-MAD, on which its way between the saddles rests. The other methods have only the saddle that is highest in the main one.", "known_errors": ["The checks against measurements give mean differences, for r²SCAN+rVV10 unless another method is named. Our marks were set beforehand. A value's is in brackets, and changes between compositions or stresses have to be within 50% of their size, with 80% going the right way.", "The polarisation, against the remanent one of AlScN, AlBN, AlYN, AlGdN, GaScN and ZnMgO films: 7% off on 15 values (mark 10%); the changes are 37% off; 6 of 6 go the right way. This met our marks.", "The steepest slope of a uniform reversal's energy against its polarisation, in stress-free cells, against alloy films' coercive fields: 4.0 times as large on 9 values (mark 50%). This missed our marks. In clamped AlScN it's 6 times. Films switch by nuclei and moving walls.", "That slope's relative changes, against those of coercive fields: the changes are 39% off; 12 of 14 go the right way. This met our marks.", "Barriers have no measured values. Other dopants weren't checked, nor the effects of vacancies.", "VASP's r²SCAN+rVV10 differs by 1% on 6 barriers (of 228 meV per formula unit on average).", "In undoped crystals, on 24 barriers (of 409 meV per formula unit on average), the differences from the RPA are 3% for r²SCAN+rVV10, 4% for r²SCAN, 8% for PBEsol, 4% for LDA and 2% for HSE06.", "The free path is searched twice, the second time harder, and the lower sound one is kept. ", "Our DFT code warns that the Berry phases' mesh is coarse, but 2×2×4 k-points changed 7 polarisations by 0.2% at most.", "Another quasi-random arrangement of the dopants changed 12 uniform barriers by 4% on average, and 19 meV per formula unit at most."], "starting_state": {"r²SCAN+rVV10": {"a_A": 3.256, "c_A": 4.974, "c_over_a": 1.528, "mean_u": 0.3943, "least_and_most_buckling_of_a_column_A": [0.31, 0.61], "volume_per_cation_site_A3": 22.83, "by_element": {"Al": {"coordination": 4.0, "bond_A": 1.909, "bader_charge_e": 2.49}, "Ga": {"coordination": 4.0, "bond_A": 1.963, "bader_charge_e": 1.64}, "Sc": {"coordination": 4.0, "bond_A": 2.083, "bader_charge_e": 1.89}, "N": {"coordination": 3.8, "bond_A": 1.943, "bader_charge_e": -2.27}}, "mean_stress_in_the_plane_GPa": 3.3}, "gap_eV": {"r²SCAN+rVV10": 3.73, "HSE06": 4.61}}, "uniform_reversal": {"by the layered hexagonal structure": {"motion": "Each buckled layer flattens, and buckles the other way.", "barrier_meV_per_formula_unit": {"r²SCAN+rVV10": 240.8, "r²SCAN": 250.2, "PBEsol": 203.0, "LDA": 200.1, "HSE06": 241.1}, "polarisation_uC_per_cm2": {"r²SCAN+rVV10": 112.1, "r²SCAN": 112.5, "PBEsol": 110.7, "LDA": 111.6}, "steepest_slope_as_a_field_there_and_back_MV_per_cm": {"r²SCAN+rVV10": [24.0, 23.3], "r²SCAN": [24.6, 23.9], "PBEsol": [20.7, 20.1], "LDA": [20.9, 20.3]}, "reversed_state's_energy_meV_per_formula_unit": {"r²SCAN+rVV10": 5.0, "r²SCAN": 5.0, "PBEsol": 4.3, "LDA": 4.5}, "r²SCAN+rVV10": {"anions'_mean_travel_against_the_cations_A": 1.052, "effective_charge_of_an_anion_over_that_travel_e": -3.04, "images": {"charge_switched_uC_per_cm2": [0.0, 7.6, 18.2, 32.6, 52.5, 80.2, 112.1, 143.9, 171.4, 191.0, 205.6, 216.5, 224.2], "energy_meV_per_formula_unit": [0.0, 11.5, 44.7, 93.6, 153.8, 214.6, 240.5, 214.9, 155.1, 97.1, 48.8, 16.2, 5.0], "largest_force_left_eV_per_A": 0.03}}, "top": {"r²SCAN+rVV10": {"a_A": 3.256, "c_A": 4.461, "c_over_a": 1.37, "mean_u": 0.5001, "least_and_most_buckling_of_a_column_A": [-0.01, 0.0], "volume_per_cation_site_A3": 20.47, "by_element": {"Al": {"coordination": 3.7, "bond_A": 1.873, "bader_charge_e": 2.52}, "Ga": {"coordination": 3.5, "bond_A": 1.892, "bader_charge_e": 1.71}, "Sc": {"coordination": 4.5, "bond_A": 2.053, "bader_charge_e": 1.86}, "N": {"coordination": 3.7, "bond_A": 1.91, "bader_charge_e": -2.29}}, "mean_stress_in_the_plane_GPa": -21.3}, "gap_eV": {"r²SCAN+rVV10": 2.12, "HSE06": 2.92}}}}, "lowest_free_path_found": {"search": "PET-MAD relaxed 10 paths, towards 1 reversed state. The one that was kept, by its r²SCAN+rVV10 top, began as the route by the layered hexagonal structure, taken by single columns. It has 20 high summits in PET-MAD, of which r²SCAN+rVV10 refined 1.", "barrier_meV_per_formula_unit": {"r²SCAN+rVV10": 71.0, "r²SCAN": 68.9, "PBEsol": 67.5, "LDA": 69.6, "HSE06": 68.5}, "r²SCAN+rVV10": {"barrier_eV_per_cell": 3.41, "barrier_over_the_lowest_uniform_one": 0.29, "columns_at_the_top": {"under a fifth of the way": 14, "on their way": 1, "over four fifths of the way": 9}}, "top": {"r²SCAN+rVV10": {"a_A": 3.256, "c_A": 4.996, "c_over_a": 1.535, "mean_u": 0.4773, "least_and_most_buckling_of_a_column_A": [-0.62, 0.62], "volume_per_cation_site_A3": 22.93, "by_element": {"Al": {"coordination": 3.9, "bond_A": 1.898, "bader_charge_e": 2.5}, "Ga": {"coordination": 4.0, "bond_A": 1.957, "bader_charge_e": 1.65}, "Sc": {"coordination": 4.0, "bond_A": 2.083, "bader_charge_e": 1.89}, "N": {"coordination": 3.8, "bond_A": 1.934, "bader_charge_e": -2.27}}, "mean_stress_in_the_plane_GPa": 1.2}, "gap_eV": {"r²SCAN+rVV10": 3.13, "HSE06": 3.99}}}, "changes": {"from": "Al0.75Sc0.25N with Ga on 8.33% of the cation sites, as a (0001) film at 0% biaxial strain", "the barrier to uniform reversal by the layered hexagonal structure, in meV per formula unit": {"r²SCAN+rVV10": -66.7, "r²SCAN": -65.7, "PBEsol": -64.4, "LDA": -66.9, "HSE06": -65.8, "methods_agree_on_the_sign": "yes"}, "the barrier on the lowest free path found, in meV per formula unit": {"r²SCAN+rVV10": -5.9, "r²SCAN": -5.4, "PBEsol": -6.0, "LDA": -6.5, "HSE06": -5.4, "methods_agree_on_the_sign": "yes"}, "the polarisation that reverses by the layered hexagonal structure, in μC/cm²": {"r²SCAN+rVV10": -6.1, "r²SCAN": -5.9, "PBEsol": -6.4, "LDA": -6.8, "methods_agree_on_the_sign": "yes"}}, "r²SCAN+rVV10_structure_at_the_top_by_the_layered_hexagonal_structure": {"cell_A": [[9.767, 0.0, 0.0], [0.0, 11.278, 0.0], [0.0, 0.0, 8.921]], "fractional_positions": {"Al": "0.9963 0.0069 0.9734; 0.1563 0.2538 0.9779; 0.9987 0.1642 0.2280; 0.1640 0.4130 0.2239; 0.9960 0.0020 0.4733; 0.1572 0.2500 0.4685; 0.9930 0.1665 0.7185; 0.9989 0.4983 0.9725; 0.1614 0.9227 0.2260; 0.9954 0.5012 0.4728; 0.1597 0.7523 0.4749; 0.9940 0.6672 0.7192; 0.1587 0.9192 0.7212; 0.3287 0.1711 0.2249; 0.4995 0.4096 0.2294; 0.5053 0.2465 0.4735; 0.3307 0.4957 0.9753; 0.5037 0.7446 0.9692; 0.5021 0.9212 0.2271; 0.5056 0.7512 0.4774; 0.5061 0.9158 0.7201; 0.8373 0.2497 0.9748; 0.6685 0.1613 0.2303; 0.6724 0.9981 0.4739; 0.8325 0.2480 0.4718; 0.6733 0.1612 0.7186; 0.8357 0.7503 0.9682; 0.8391 0.9202 0.2302; 0.6719 0.5008 0.4731; 0.8364 0.7526 0.4774; 0.6762 0.6722 0.7182; 0.8381 0.9173 0.7164", "Ga": "0.1566 0.4158 0.7215; 0.0010 0.6697 0.2258; 0.8367 0.4140 0.7200; 0.6725 0.5039 0.9745", "Sc": "0.1568 0.7509 0.9731; 0.3315 0.9995 0.9749; 0.5050 0.2510 0.9790; 0.3331 0.9984 0.4726; 0.3264 0.1704 0.7225; 0.5103 0.4174 0.7227; 0.3337 0.6653 0.2242; 0.3291 0.4928 0.4727; 0.3324 0.6713 0.7226; 0.6747 0.9938 0.9734; 0.8347 0.4130 0.2250; 0.6705 0.6704 0.2259", "N": "0.9995 0.0036 0.2261; 0.1605 0.2480 0.2246; 0.9968 0.1648 0.4726; 0.1484 0.4105 0.4630; 0.9978 0.0045 0.7207; 0.1467 0.2533 0.7223; 0.9970 0.1690 0.9741; 0.1630 0.4175 0.9824; 0.0104 0.5061 0.2229; 0.1604 0.7609 0.2262; 0.9986 0.6651 0.4819; 0.1520 0.9142 0.4728; 0.9974 0.5040 0.7222; 0.1510 0.7572 0.7219; 0.9846 0.6572 0.9631; 0.1524 0.9254 0.9741; 0.3328 0.0034 0.2259; 0.5016 0.2438 0.2290; 0.3299 0.1810 0.4715; 0.5142 0.4094 0.4748; 0.3328 0.9877 0.7216; 0.5138 0.2404 0.7225; 0.3190 0.1772 0.9764; 0.5016 0.4275 0.9767; 0.3332 0.4832 0.2246; 0.4999 0.7626 0.2272; 0.3320 0.6776 0.4750; 0.5139 0.9134 0.4755; 0.3241 0.4929 0.7242; 0.5154 0.7535 0.7193; 0.3415 0.6599 0.9734; 0.5010 0.9034 0.9716; 0.6699 0.9975 0.2282; 0.8330 0.2363 0.2298; 0.6684 0.1622 0.4721; 0.8345 0.4143 0.4707; 0.6722 0.9979 0.7194; 0.8315 0.2471 0.7168; 0.6818 0.1683 0.9763; 0.8372 0.4126 0.9745; 0.6550 0.4946 0.2332; 0.8447 0.7605 0.2291; 0.6710 0.6676 0.4752; 0.8357 0.9176 0.4746; 0.6827 0.5116 0.7147; 0.8358 0.7552 0.7163; 0.6716 0.6712 0.9693; 0.8504 0.9091 0.9721"}}, "run_times": ["one route's r²SCAN+rVV10 relaxations and elastic bands in our DFT code, with starts and steps from PET-MAD (96 atoms): 563 s on 8 vCPUs (AMD EPYC).", "a search for paths with PET-MAD, and its r²SCAN+rVV10 saddles in our DFT code, 2 runs (96 atoms): 2,441 to 9,987 s each on 16 vCPUs (AMD EPYC, Intel Xeon).", "r²SCAN+rVV10 single points in our DFT code, with a search for lower electronic states and Bader charges (96 atoms): 1,511 s on 8 vCPUs (Intel Xeon).", "the phases, bands and saddle relaxed again in r²SCAN, in our DFT code, with steps from PET-MAD (96 atoms): 338 s on 8 vCPUs (AMD EPYC).", "r²SCAN single points in our DFT code, with a search for lower electronic states (96 atoms): 193 s on 8 vCPUs (AMD EPYC).", "the phases, bands and saddle relaxed again in PBEsol, in our DFT code, with steps from PET-MAD (96 atoms): 587 s on 8 vCPUs (Intel Xeon).", "PBEsol single points in our DFT code, with a search for lower electronic states (96 atoms): 42 s on 8 vCPUs (AMD EPYC 9755).", "the phases, bands and saddle relaxed again in LDA, in our DFT code, with steps from PET-MAD (96 atoms): 543 s on 8 vCPUs (Intel Xeon).", "LDA single points in our DFT code, with a search for lower electronic states (96 atoms): 86 s on 8 vCPUs (Intel Xeon).", "HSE06 single points in our DFT code, with a search for lower electronic states (96 atoms): 25 s on one H100.", "r²SCAN+rVV10 single points in our DFT code, with a search for lower electronic states and Berry phases (96 atoms): 630 s on 8 vCPUs (Intel Xeon).", "r²SCAN single points in our DFT code, with a search for lower electronic states and Berry phases (96 atoms): 356 s on 8 vCPUs (AMD EPYC 9755).", "PBEsol single points in our DFT code, with a search for lower electronic states and Berry phases (96 atoms): 87 s on 8 vCPUs (AMD EPYC 9755).", "LDA single points in our DFT code, with a search for lower electronic states and Berry phases (96 atoms): 147 s on 8 vCPUs (Intel Xeon)."]}